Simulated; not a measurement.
{"formula": "Ag2HgI4", "space_group": "P-42m", "property": "point defect", "of": {"defect": "In on Hg's site"}, "method": {"name": "r²SCAN+rVV10 supercell at one k-point, searched from several starting structures in PBEsol, corrected for its size, and set against HSE06's band edges", "program": "VASP 6.6.1, with our DFT code for the band edges and the permittivity, and pydefect 0.10.1 for the correction"}, "notes": ["Charges from +1 to −3 were calculated, in a supercell of 56 atoms whose images lie 12.7 Å apart. There, at one mean-value k-point, away from Γ, VASP relaxed 18 defect structures with PBEsol, and then, with r²SCAN+rVV10, the best at each charge that the defect held. A relaxation stops, often at its first step in the second functional, once it is predicted to gain under 4 meV more in the first or 8 meV in the second, and that gain is counted. One that runs out of steps may have up to 50 meV left. The size correction (after Kumagai and Oba) uses a static permittivity of 8.7 to 9.2 by axis.", "Only the nearest neighbours are listed, so longer bonds may be left out.", "The remaining notes are on the crystal's structure and ground state.", "r²SCAN+rVV10 puts Cu's and Ag's filled d levels too high, so such a compound's gap is typically 1 to 2 eV too narrow, and can close.", "With spin–orbit coupling a gap in r²SCAN+rVV10 is usually too narrow, so it needn't be nearer the real one than the gap without."], "caution": "Some of these results are doubtful; see the notes after them.", "structure": {"cell": {"a": 6.369, "c": 6.322}, "sites": [["Ag", "2e", 0.5, 0, 0], ["Hg", "1b", 0.5, 0.5, 0.5], ["I", "4n", 0.2319, 0.2319, 0.2668]], "relaxed_in": "r²SCAN+rVV10", "starting_structure": "a calculated one from the Materials Project"}, "values": {"stable_charges": null, "transition_levels": null, "formation_energy_with_fermi_level_at_valence_band_top_eV": null, "formation_energy_with_fermi_level_in_mid_gap_eV": null}, "ground_state": {"method": "r²SCAN+rVV10", "program": "our DFT code", "energy_above_hull_meV_per_atom": 9, "magnetic_order": "none"}, "notes_on_the_results": {"notes": ["The band edges are HSE06's, by our DFT code, 2.0 eV apart. Aligned by the mean electrostatic potential, HSE06's valence-band top lies 0.41 eV below r²SCAN+rVV10's, and its conduction-band bottom 0.28 eV above r²SCAN+rVV10's, whose gap is 1.34 eV with the supercell's settings. These values leave out spin–orbit coupling, which narrows the ground state's gap by 0.22 eV. Unless it is said below, a deep level stays put while those edges move, so its depth changes by that edge's shift.", "The defect's levels aren't settled, since at a charge of −3 the whole cell rearranged. Started from the same rearrangement, the perfect supercell gains nothing that matters in PBEsol, so the rearrangement is the defect's own, and reaches too far for this cell.", "The study goes on without counting those runs of the defect, so none of the numbers below is settled. That leaves no calculated state at a charge of −3, though one there may be stable. It may lie far lower, so any formation energy below may be far too high, and any charge beyond those that were calculated is a guess. As the Fermi level rises through the gap, the defect's charge goes from +1 to 0, then −1. (+1/0) lies 1.41 eV above the valence-band top and 0.62 eV below the conduction-band bottom: its electron traps itself on a single In (one with 4 I neighbours). That comes from the closed shell's own orbital, counted from the band edge, which avoids the self-interaction that spreads such a carrier. This level moves with that edge, so HSE06's shift is no part of its depth. In our tests an electron that spreads this far over its neighbours came out up to 1 eV deeper than in HSE06, where that charge often wasn't stable. (0/−1) isn't settled: it comes out 1.72 eV above the valence-band top and 0.30 eV below the conduction-band bottom, but would move towards the trapped electron's level by as much as that one is too deep. The crossing (+1/−1) doesn't depend on that, and lies 1.57 eV above the valence-band top. A missing state could only deepen the donor level.", "At a charge of +1, it has 4 I at 2.75 Å, where Hg had 4 I at 2.83 Å. At a charge of −1, it has 4 I at 3.13 to 3.24 Å, where Hg had 4 I at 2.83 Å, and lies 0.7 Å off the site. At a charge of 0 the defect has the trapped electron. 34% of its orbital is on one In, with 51% in all on four I nearby. The In's 4 bonds to I, of 2.75 Å, lengthen by 0.20 Å.", "Formation energy, not settled: 0.45 eV with the Fermi level in mid-gap (−0.57 eV at the valence-band top and 0.53 eV at the conduction-band bottom), with chemical potentials, counted from the elements at 0 K, of −1.24 eV for In and −0.18 eV for Hg, in equilibrium with solid AgI from the Materials Project, solid HgI₂ from the Materials Project, solid HgI from the Materials Project and solid AgInI₄ from Alexandria. By these energies the crystal can't form from I₂ at 1000 K and 1 bar (−1.06 eV for I), so, of the growths that its competing phases allow, the one that needs the least of that gas is taken, whether or not it is the best. Where the energy is below zero, the defect would form until it had moved the Fermi level. These energies put the crystal 9 meV per atom above its competing phases of other formulas, which is within the functional's error, so it is taken as level with them, which narrows the chemical potentials' range or fixes them.", "At a charge of 0 the defect can capture a hole from the valence-band top, which frees 1.41 eV. Its luminescence isn't settled, since its levels aren't, so these numbers are only for information. The atoms then move, by 5.2 amu^½ Å in mass-weighted distance, and give 0.50 eV to phonons, so the emission peaks at 0.91 eV. Of that relaxation, 0.10 eV is the correction for the cell's size, mostly for the ions' polarisation beyond it. The motion and its forces are only those within the cell. By the forces that set off that motion, the phonons' mean energy is 12 meV, and so the Huang–Rhys factor is 42. That makes the band 0.18 eV wide at half its height in the cold, and 0.38 eV at 300 K. The two states' parabolas cross 0.41 eV up, which is the classical barrier to capture without light. Any error in HSE06's gap passes into these energies.", "At a charge of −3 at least one starting structure didn't settle, or rearranged the whole cell, and is left out.", "These further numbers aren't settled. A state at a charge of −3 isn't counted, since the whole cell rearranged. If it is counted, then by r²SCAN+rVV10's own states, at +1, 0, −1 and −3, without the trapped one, the uncounted state at a charge of −3 misses being stable by 0.03 eV.", "Another form of this crystal is 4 meV per atom lower, so this one may be unstable to a distortion that this supercell can't hold."], "on_the_method": {"known_error": "Twenty donors' levels were 0.15 eV from measured ones on average, but the seven deeper than 0.1 eV were 0.4 off and the worst 1.4; formation energies were 0.5 eV off for Schottky and Frenkel pairs, nearly all in halides, and a like calculation of neutral oxygen vacancies was 0.8 eV off."}}, "run_times": {"this_property": ["Our DFT code, r²SCAN single point, 2 runs (7 atoms): 8 s (36 k-points) and 16 s (150 k-points) on 4 vCPUs (AMD EPYC).", "Our DFT code, r²SCAN single point with band energies, 2 runs (7 atoms, 36 k-points): 8 s (bands at 3 k-points) and 19 s (bands at 46 k-points) on 4 vCPUs (AMD EPYC).", "Our DFT code, HSE06 single point with band energies (7 atoms, 54 k-points, bands at 2 k-points): 78 s on 16 vCPUs (Intel Xeon).", "Our DFT code, r²SCAN single point with band energies (7 atoms, 5×5×5 k-mesh, bands at 4 k-points): 14 s on 4 vCPUs (Intel Xeon).", "Our DFT code, r²SCAN DFPT Γ-point phonons, permittivity and Born charges with their ground state (7 atoms, 5×5×5 k-mesh, further k-points of its own for the field's response): 60 s on 16 vCPUs (Intel Xeon).", "pydefect, finite-size charge corrections, 22 runs: 2 to 3 s each on 4 vCPUs, summing to 48 s.", "Its runs, timed or not, include those on the perfect crystal, and any on an element, but not those behind its hull of competing phases."]}}